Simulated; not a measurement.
{"title": "H* + H* → H₂(g), with one atom from each of two neighbouring top atoms that aren't dimerised (GeH–H and GeH–H) on H-covered Ge(001)-2×1, strained by +1.5% in its plane", "sort": "recombinative desorption", "process": "epitaxy on Ge from the vapour, or its doping, pretreatment or contamination", "equation": "H* + H* → H₂(g)", "surface": "H-covered Ge(001)-2×1, strained by +1.5% in its plane: rows of dimers, of which one in eight is opened into two units like those of the dihydride. Each dangling bond bears H. The site is two neighbouring top atoms that aren't dimerised (Ge and Ge), which each bear H. Each also has an outer H. In this step one atom leaves each of the two, so that they can dimerise. Both can instead leave one of them, which for H₂ on Si has a far lower barrier, so this needn't be the face's own. In the equation, * marks a group on the surface.", "series": [{"series": "recombinative desorption, as the strain changes (reaction: H* + H* → H₂(g); crystal: Ge; face: (001)-2×1; cover of the other sites: H; with one atom from each of two neighbouring top atoms that aren't dimerised (GeH–H and GeH–H))", "what_changes": "the strain", "here": "strained by +1.5% in its plane"}, {"series": "recombinative desorption, as the crystal changes (reaction: H* + H* → H₂(g); face: (001)-2×1; cover of the other sites: H; site: two neighbouring top atoms that aren't dimerised; strain: strained by +1.5% in its plane)", "what_changes": "the crystal", "here": "Ge, with one atom from each of two neighbouring top atoms that aren't dimerised (GeH–H and GeH–H)"}, {"series": "recombinative desorption, as the site changes (reaction: H* + H* → H₂(g); crystal: Ge; face: (001)-2×1; cover of the other sites: H; strain: strained by +1.5% in its plane)", "what_changes": "the site", "here": "with one atom from each of two neighbouring top atoms that aren't dimerised (GeH–H and GeH–H)"}, {"series": "recombinative desorption, as the reaction changes (crystal: Ge; face: (001)-2×1; cover of the other sites: H; site: two neighbouring top atoms that aren't dimerised; strain: strained by +1.5% in its plane)", "what_changes": "the reaction", "here": "H* + H* → H₂(g), with one atom from each of two neighbouring top atoms that aren't dimerised (GeH–H and GeH–H)"}], "method": {"slab": "The slab has 7 atomic layers, and was built, before its strain, at the bulk's r²SCAN+rVV10 lattice constants. Its lowest two layers are held, as is the underside's ending of H. The top's reconstruction and cover were chosen, and weren't tested against others. For this record DFT relaxed all but the 64 held atoms of the slab's 162 (Ge₁₁₂H₅₀), in a periodic cell of 16.24 by 16.24 Å at 90° (2.64 nm²) that is 32.5 Å high.", "dft": "Plane-wave PAW DFT in our DFT code, with a cutoff of 510 eV (around which the plane waves fade out), the single k-point (0.25, 0.25), Gaussian smearing of 0.02 eV and a dipole correction. Each gas is one molecule in a box, at the same cutoff. Structures were converged on r²SCAN+rVV10's own forces, to 0.03 eV/Å unless a doubt says otherwise, by our optimiser, in which a learned potential only chooses the next point. Each energy is then a single point with a search for lower electronic states, magnetic ones included. The values in HSE06-D3(BJ), rev-vdW-DF2 and RPBE are such single points on r²SCAN+rVV10's structures, and not those methods' own minima or saddles. RPBE has no dispersion term, so can put a state that dispersion binds, as it does a large adsorbed molecule, far too high.", "search": "Paths were searched with the potential PET-MAD (PET-MAD-S 1.6, learned from r²SCAN without spin), with D3(BJ) added. From 1 choice of reacting atoms it relaxed 95 poses with the bonds half made, tried to climb from 1 of them to saddles, and drove the bonds from 10 other starts, and found 11 paths, repeats included. 3 of the lowest paths were then tried in DFT. The record gives one that runs downhill from the gas if there is one, and otherwise the lowest, preferring those without side reactions. Each saddle has a negative curvature in DFT, and was followed down on both sides. A lower path, or another reaction altogether, may exist.", "clusters": "A value “on a cluster” is the slab's in HSE06-D3(BJ), plus the named method's less HSE06-D3(BJ)'s on H16Ge9, which is cut from each structure around the reacting atoms, with H on its 12 cut bonds. A gas is its own cluster. Those runs are our DFT code's, all-electron and scalar-relativistic, with the functionals in x2c-TZVPPall with added diffuse functions, and with no counterpoise correction. Whatever the cluster leaves out, such as most of a molecule's binding by dispersion, stays the hybrid's.", "zero_point_terms": "They are harmonic, from the vibrations of 10 atoms at and around the reacting bonds, with all the others held. Each is for r²SCAN+rVV10's own states, and needn't suit a method whose value is between others."}, "known_errors": ["This sort of step missed our check against measurements. Against 6 measured barriers to the desorption of H₂ from Si, Ge and diamond, and of HCl and HBr from Ge, with zero-point terms added and the lowest of our mechanisms for each, r²SCAN+rVV10 was off by 0.33 eV on average (15% of their mean size), and too high in 4. On the same structures the error was 0.34 eV (15%) in HSE06-D3(BJ), 0.43 eV (19%) in rev-vdW-DF2, 0.49 eV (21%) in RPBE. Of 8 differences over 0.3 eV between those cases, r²SCAN+rVV10 had the right sign in 8, and was off by 0.63 eV (39%) on average. Most of the references rest on desorption peaks with an assumed prefactor, and are uncertain by about 15%. The largest misses, on diamond, are each for one mechanism. ", "In 94 random steps of this kind, a second search with two to four times the tries found a path more than 0.1 eV lower, or one with no barrier, in 6, where barriers averaged 1.0 eV. Six slower ones hadn't ended, and neither search can find a mechanism that wasn't among its routes.", "On our structures, mostly of non-metals, VASP's single points repeated 133 of r²SCAN+rVV10's barriers to 0.008 eV on average (1% of their mean size), and 159 reaction energies to 0.012 eV (1%). A finer k-mesh moved such values by under 0.01 eV on average (under 1%), and by 0.17 eV at most.", "Energies are electronic ones, extrapolated to no smearing, with no zero-point, thermal or entropy terms and no spin–orbit coupling. They hold for this slab and coverage, and the slab's size wasn't varied for this case."], "reacting_bonds": {"site_and_mechanism": "the two groups join and leave", "bonds_to_form": ["H161–H162"], "bonds_to_break": ["Ge11–H161", "Ge12–H162"], "pairs_that_the_search_drew_together": ["Ge11–Ge12"]}, "outcome": "One saddle was found on the path.", "values": [{"quantity": "barrier", "definition": "The energy of the saddle less that of the surface before the step.", "eV": {"r²SCAN+rVV10": 2.05, "HSE06-D3(BJ)": 2.09, "rev-vdW-DF2": 1.8, "RPBE": 1.82, "ωB97M-V on a cluster": null}, "agreement": "The slab's 3 methods with dispersion span 0.29 eV, or 14% of r²SCAN+rVV10's value.", "zero_point_term_to_add_eV": {"r²SCAN+rVV10": -0.14}}, {"quantity": "reverse barrier", "definition": "The energy of the saddle less that of the path's end.", "eV": {"r²SCAN+rVV10": 2.07, "HSE06-D3(BJ)": 2.09, "rev-vdW-DF2": 1.93, "RPBE": 2.1, "ωB97M-V on a cluster": null}, "agreement": "The slab's 3 methods with dispersion span 0.16 eV, or 8% of r²SCAN+rVV10's value.", "zero_point_term_to_add_eV": {"r²SCAN+rVV10": -0.04}}, {"quantity": "reaction energy", "definition": "The energy of the products apart less that of the surface before the step. It's negative where the step releases energy. The surface after was relaxed from this path's end, and may not be in its lowest form.", "eV": {"r²SCAN+rVV10": -0.01, "HSE06-D3(BJ)": 0.03, "rev-vdW-DF2": -0.11, "RPBE": -0.27, "ωB97M-V on a cluster": 0.08}, "agreement": "The slab's 3 methods with dispersion lie on both sides of zero, and span 0.14 eV.", "zero_point_term_to_add_eV": {"r²SCAN+rVV10": -0.13}}, {"quantity": "reaction energy before anything leaves", "definition": "The energy of the path's end less that of the surface before the step.", "eV": {"r²SCAN+rVV10": -0.02, "HSE06-D3(BJ)": 0.01, "rev-vdW-DF2": -0.13, "RPBE": -0.28, "ωB97M-V on a cluster": 0.06}, "agreement": "The slab's 3 methods with dispersion lie on both sides of zero, and span 0.14 eV.", "zero_point_term_to_add_eV": {"r²SCAN+rVV10": -0.1}}, {"quantity": "desorption energy of what leaves", "definition": "The energy of the products apart less that of the path's end. It includes the surface's relaxation afterwards, and no barrier to it was searched for.", "eV": {"r²SCAN+rVV10": 0.01, "HSE06-D3(BJ)": 0.03, "rev-vdW-DF2": 0.02, "RPBE": 0.01, "ωB97M-V on a cluster": 0.02}, "agreement": "The slab's 3 methods with dispersion agree on the sign, and span 0.02 eV.", "zero_point_term_to_add_eV": {"r²SCAN+rVV10": -0.03}}], "rate_constants": {"about": "log₁₀ of rates in s⁻¹ over one saddle at one site, by harmonic transition-state theory. Each takes its method's energies, and r²SCAN+rVV10's quantum vibrations of the atoms that the zero-point terms cover, with those under 50 cm⁻¹ raised to that. The spread is that of the methods with dispersion. It isn't the whole error, since tunnelling, other paths, anharmonic motion and the other atoms' entropy are left out. None is given where a barrier is too low for the theory, or from a molecule that the method binds by under 3kT. They haven't been checked against measurements, and aren't rates of growth or etching.", "tables": [{"of": "From the surface before the step over the saddle.", "rates": [{"celsius": 300, "log10_per_second": {"r²SCAN+rVV10": -2.3, "HSE06-D3(BJ)": -2.6, "rev-vdW-DF2": -0.1, "RPBE": -0.2}, "spread_in_decades": 2.5}, {"celsius": 400, "log10_per_second": {"r²SCAN+rVV10": 0.3, "HSE06-D3(BJ)": 0.1, "rev-vdW-DF2": 2.2, "RPBE": 2.1}, "spread_in_decades": 2.1}, {"celsius": 500, "log10_per_second": {"r²SCAN+rVV10": 2.3, "HSE06-D3(BJ)": 2.1, "rev-vdW-DF2": 4.0, "RPBE": 3.9}, "spread_in_decades": 1.9}]}]}, "notes": ["ωB97M-V on a cluster gave no energy for the saddle. A closed shell or a doublet on the cluster can't stand for the slab's spin."], "states": {"about": "All of these are r²SCAN+rVV10's, unless a key names another method. An atom's number is its place in the cell, and a bonded neighbour is any atom within about 1.3 times the sum of the covalent radii, which at a saddle can be a mere contact. Energies count from the surface before the step, with any arriving gas far away. An imaginary wavenumber is from DFT's curvature along a direction that the optimiser's model gave, so its size is a lower limit. Stiff vibrations are the harmonic ones above 1300 cm⁻¹, of the atoms around the reacting bonds alone. Bader's charges are left out where their basins were doubtful, and on a slab with covalent bonds between like atoms, where their signs can mislead. Löwdin's are on another scale, and are too positive by the electrons that their orbitals miss, as their mean shows. Atoms' moments are Hirshfeld's. A slab's gap and edges are those of the whole thin slab at its k-points, surface states and underside included, so they aren't the material's own. Those points omit Γ, so they can overstate even the slab's gap, and serve only to compare states. Where a molecule has no bound empty level, its LUMO is a state of its box. The dipole is the whole cell's, and is positive where its positive end is on top.", "in_order": [{"state": "the surface before the step", "is": "a minimum", "energy_eV": 0.0, "lengths_Å": {"H161–H162": 2.3, "Ge11–H161": 1.53, "Ge12–H162": 1.53, "Ge11–Ge12": 4.27}, "stiff_vibrations_per_cm": [2056, 2057, 2088, 2102], "bonded_neighbours_Å": {"Ge11": "H161 1.53, H145 1.54, Ge23 2.45, Ge27 2.45", "Ge12": "H162 1.53, H146 1.54, Ge28 2.45, Ge24 2.45", "H161": "Ge11 1.53", "H162": "Ge12 1.53"}, "loewdin_charges_e": {"Ge11": 0.17, "Ge12": 0.17, "H161": -0.03, "H162": -0.03, "mean of all atoms": 0.03}, "gap_eV": {"r²SCAN+rVV10": 1.76, "HSE06-D3(BJ)": 2.15}, "band_edges_from_the_vacuum_eV": {"r²SCAN+rVV10": {"highest_filled": -5.18, "lowest_empty": -3.42}, "HSE06-D3(BJ)": {"highest_filled": -5.35, "lowest_empty": -3.2}}, "dipole_e_Å": 0.16}, {"state": "the path's start", "is": "a minimum", "energy_eV": 0.0, "lengths_Å": {"H161–H162": 2.29, "Ge11–H161": 1.53, "Ge12–H162": 1.53, "Ge11–Ge12": 4.27}}, {"state": "the saddle", "is": "a saddle", "energy_eV": 2.05, "lengths_Å": {"H161–H162": 0.76, "Ge11–H161": 2.59, "Ge12–H162": 2.59, "Ge11–Ge12": 4.4}, "angles_deg": {"Ge11–H161–H162": 134, "Ge12–H162–H161": 136}, "imaginary_wavenumber_per_cm": 303, "stiff_vibrations_per_cm": [1950, 1953, 3900], "bonded_neighbours_Å": {"Ge11": "H145 1.56, Ge27 2.46, Ge23 2.46", "Ge12": "H146 1.56, Ge28 2.46, Ge24 2.46", "H161": "H162 0.76", "H162": "H161 0.76"}, "loewdin_charges_e": {"Ge11": 0.07, "Ge12": 0.07, "H161": 0.02, "H162": 0.02, "mean of all atoms": 0.03}, "moments_muB": {"cell": 0.0, "Ge11": 0.49, "Ge12": -0.49}, "gap_eV": {"r²SCAN+rVV10": 1.03, "HSE06-D3(BJ)": 1.36}, "dipole_e_Å": 0.13}, {"state": "the path's end", "is": "a minimum", "energy_eV": -0.02, "lengths_Å": {"H161–H162": 0.74, "Ge11–H161": 4.7, "Ge12–H162": 4.52, "Ge11–Ge12": 2.51}, "stiff_vibrations_per_cm": [2042, 2050, 4421], "bonded_neighbours_Å": {"Ge11": "H145 1.54, Ge23 2.47, Ge27 2.47, Ge12 2.51", "Ge12": "H146 1.54, Ge28 2.47, Ge24 2.47, Ge11 2.51", "H161": "H162 0.74", "H162": "H161 0.74"}, "loewdin_charges_e": {"Ge11": 0.09, "Ge12": 0.09, "H161": 0.04, "H162": 0.04, "mean of all atoms": 0.03}, "gap_eV": {"r²SCAN+rVV10": 1.72, "HSE06-D3(BJ)": 2.1}, "dipole_e_Å": 0.16}, {"state": "the surface after the step", "is": "a minimum", "lengths_Å": {"Ge11–Ge12": 2.5}, "stiff_vibrations_per_cm": [2044, 2051], "bonded_neighbours_Å": {"Ge11": "H145 1.54, Ge23 2.46, Ge27 2.47, Ge12 2.50", "Ge12": "H146 1.54, Ge24 2.47, Ge28 2.47, Ge11 2.50"}, "loewdin_charges_e": {"Ge11": 0.09, "Ge12": 0.09, "mean of all atoms": 0.03}, "gap_eV": {"r²SCAN+rVV10": 1.72, "HSE06-D3(BJ)": 2.1}, "band_edges_from_the_vacuum_eV": {"r²SCAN+rVV10": {"highest_filled": -5.17, "lowest_empty": -3.46}, "HSE06-D3(BJ)": {"highest_filled": -5.34, "lowest_empty": -3.24}}, "dipole_e_Å": 0.16}, {"state": "the leaving gas", "is": "a molecule of H₂", "lengths_Å": {"H161–H162": 0.74}, "stiff_vibrations_per_cm": [4430], "bonded_neighbours_Å": {"H161": "H162 0.74", "H162": "H161 0.74"}, "loewdin_charges_e": {"H161": 0.04, "H162": 0.04, "mean of all atoms": 0.04}, "homo_lumo_gap_eV": {"r²SCAN+rVV10": 10.91, "HSE06-D3(BJ)": 11.49}}]}, "structures": {"about": "Positions in Å of the reacting groups and the atoms that hold them, with the vacuum along +z. The slab is periodic in its plane, so two bonded atoms may be printed a cell apart. The minima and saddles are r²SCAN+rVV10's.", "the path's start": "Ge11 8.01 8.12 15.34; Ge12 12.29 8.12 15.34; Ge23 8.19 6.08 13.99; Ge24 12.11 6.08 13.99; Ge27 8.19 10.16 13.99; Ge28 12.11 10.16 13.99; H145 6.60 8.12 15.95; H146 13.70 8.12 15.95; H161 9.00 8.12 16.51; H162 11.30 8.12 16.51", "the saddle": "Ge11 7.94 8.12 15.33; Ge12 12.34 8.12 15.34; Ge23 8.20 6.08 13.99; Ge24 12.11 6.08 13.99; Ge27 8.20 10.16 13.99; Ge28 12.11 10.16 14.00; H145 6.43 8.12 15.74; H146 13.84 8.12 15.77; H161 9.75 8.15 17.19; H162 10.51 8.16 17.18", "the path's end": "Ge11 8.89 8.12 15.22; Ge12 11.40 8.12 15.23; Ge23 8.25 6.09 13.98; Ge24 12.05 6.09 13.99; Ge27 8.25 10.15 13.98; Ge28 12.05 10.15 13.99; H145 8.37 8.12 16.67; H146 11.90 8.12 16.69; H161 10.12 8.05 19.76; H162 10.86 8.04 19.72"}, "run_times": ["relaxations with the learned potential PET-MAD and D3(BJ) (162 atoms): 21 s on 8 vCPUs (Intel Xeon).", "search for the step's paths with the learned potential PET-MAD and D3(BJ) (162 atoms): 1,453 s on 16 vCPUs (AMD EPYC).", "r²SCAN+rVV10 relaxation in our DFT code, with the learned potential PET-MAD choosing the steps, 2 runs (160 to 162 atoms): 124 to 161 s each on 16 vCPUs (AMD EPYC).", "r²SCAN+rVV10 single point in our DFT code, with a search for lower electronic states, 3 runs (160 to 162 atoms): 259 to 1,045 s each on 16 vCPUs (AMD EPYC, Intel Xeon).", "r²SCAN+rVV10 search for saddles and their ends in our DFT code, with the learned potential PET-MAD choosing the steps (162 atoms): 5,795 s on 32 vCPUs (Intel Xeon).", "r²SCAN+rVV10 single point in our DFT code, with a search for lower electronic states, 3 runs (162 atoms): 625 to 828 s each on 32 vCPUs (Intel Xeon).", "r²SCAN+rVV10 relaxation of a molecule in our DFT code, with the learned potential PET-MAD choosing the steps (2 atoms): 25 s on 8 vCPUs (Intel Xeon).", "r²SCAN+rVV10 single point of a molecule in our DFT code, with a search for lower electronic states (2 atoms): 50 s on 8 vCPUs (AMD EPYC 9755).", "rev-vdW-DF2 single point of a molecule in our DFT code, with a search for lower electronic states (2 atoms): 31 s on 8 vCPUs (Intel Xeon).", "RPBE single point of a molecule in our DFT code, with a search for lower electronic states (2 atoms): 21 s on 8 vCPUs (Intel Xeon).", "HSE06-D3(BJ) single point of a molecule in our DFT code, with a search for lower electronic states (2 atoms): 39 s on 8 vCPUs (Intel Xeon).", "rev-vdW-DF2 single point in our DFT code, with a search for lower electronic states (162 atoms): 281 s on 16 vCPUs (AMD EPYC).", "RPBE single point in our DFT code, with a search for lower electronic states (162 atoms): 412 s on 16 vCPUs (Intel Xeon).", "HSE06-D3(BJ) single point in our DFT code, with a search for lower electronic states (162 atoms): 2,313 s on 32 vCPUs (AMD EPYC 9755).", "rev-vdW-DF2 single points on 3 structures in our DFT code, with a search for lower electronic states (162 atoms): 682 s on 32 vCPUs (AMD EPYC).", "RPBE single points on 3 structures in our DFT code, with a search for lower electronic states (162 atoms): 935 s on 32 vCPUs (Intel Xeon).", "HSE06-D3(BJ) single points on 3 structures in our DFT code, with a search for lower electronic states (162 atoms): 4,247 s on 60 vCPUs (Intel Xeon).", "r²SCAN+rVV10 force constants by finite differences in our DFT code, 3 runs (160 to 162 atoms): 2,048 to 2,975 s each on 16 vCPUs (AMD EPYC, Intel Xeon).", "r²SCAN+rVV10 force constants by finite differences in our DFT code (2 atoms): 85 s on 8 vCPUs (Intel Xeon).", "r²SCAN+rVV10 force constants by finite differences in our DFT code (162 atoms): 7,360 s on 32 vCPUs (AMD EPYC).", "single points of a molecule or a capped cluster in HSE06-D3(BJ), ωB97M-V, r²SCAN+rVV10, in a triple-zeta basis, in our DFT code, 4 runs (2 to 25 atoms): 6 to 111 s each on 8 vCPUs (AMD EPYC 9755)."]}